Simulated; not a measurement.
{"formula": "CuAg2Au6", "space_group": "C2/m", "property": "Bader charges", "method": {"name": "r²SCAN, with Bader's analysis of the density", "program": "our DFT code", "known_error": "In our tests on over 100 crystals, our DFT code's and VASP's mean charges of an element differed by 0.01 e in the median, and by about 0.3 e at most, in perchlorates, where our DFT code's match a calculation with all the electrons."}, "notes": ["A Bader charge is not an oxidation state: in a salt it's usually smaller, and in an alloy it also counts how the atoms share the space.", "Our own script averages the atoms' charges, and gives any maximum of the density on a bond between two like atoms of a non-metal or metalloid to those atoms.", "Electrons between the atoms, as in an electride, count as an atom's unless the density has a maximum there.", "The values leave out spin–orbit coupling."], "values": {"mean_charges_e": {"Cu": 0.43, "Ag": 0.24, "Au": -0.15}, "mean_basin_volumes_Å3": {"Cu": 11.6, "Ag": 15.5, "Au": 18.2}}, "structure": {"cell": {"a": 9.095, "b": 4.099, "c": 8.623, "beta": 109.24}, "sites": [["Cu", "2a", 0, 0, 0], ["Ag", "4i", 0.333, 0, 0.4458], ["Au", "4i", 0.0041, 0, 0.6734], ["Au", "4i", 0.3259, 0, 0.1087], ["Au", "4i", 0.3444, 0, 0.7863]], "relaxed_in": "r²SCAN", "starting_structure": "a calculated one from the Alexandria database"}, "ground_state": {"method": "r²SCAN", "program": "our DFT code", "energy_above_hull_meV_per_atom": 18, "magnetic_order": "none"}, "run_times": {"this_property": ["Our DFT code, r²SCAN single point with Bader charges (9 atoms, 648 k-points): 19 s on 16 vCPUs (AMD EPYC)."]}}